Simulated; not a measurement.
{"formula": "ScHf2Zn9", "space_group": "R-3m", "property": "magnetic ground state among collinear orders", "method": {"name": "r²SCAN", "program": "dft", "known_error": "On metals with no moment on V to Ni or in an f shell in our tests, it told rightly whether a magnet has a net moment or is an antiferromagnet in 4 of 7, gave moments to 7 of 18 that have no magnetic order, and made weak magnets' moments several times too large. Its competing phases and elements may have used any of our builds. Put on one zero, their energies agreed within 0.13 meV per atom in nine of ten, but about one magnetic run in fifty ended in another state."}, "notes": ["The moments are spins alone, and a site's is that within a sphere whose radius is about 0.4 of its atom's shortest bond.", "The values with spin–orbit coupling rest on a further run, with no atom moved and the spins started along c. All the others leave it out.", "r²SCAN can give a metal moments that are too large, or that the real one lacks, and can choose the wrong order."], "caution": "Some of these results are doubtful; see the notes after them.", "values": {"magnetic_order": "ferromagnetic", "kind_of_order_is_decided_in_this_method": true, "net_moment_μB_per_formula_unit": 1.78, "magnetisation_T": 0.11, "site_moments_μB": {"Sc": 0.17, "Hf": 0.41}, "spin_polarisation_at_fermi_level_percent": -10, "with_spin_orbit": {"sizes_of_spin_moments_μB": {"Sc": 0.17, "Hf": 0.4}, "net_spin_moment_μB_per_formula_unit": 1.7}, "without_it_on_the_same_k_points": {"sizes_of_spin_moments_μB": {"Sc": 0.17, "Hf": 0.41}, "net_spin_moment_μB_per_formula_unit": 1.73}, "list_of_orders": [{"order": "parallel spins", "energy_meV_per_magnetic_atom": 0}, {"order": "spins opposed in none of the Hf–Hf pairs at 3.19 Å and all at 7.08 Å (no moment on Sc)", "energy_meV_per_magnetic_atom": 12.7}, {"order": "spins opposed in 1/3 of the Hf–Hf pairs at 3.19 Å and all at 7.08 Å (0.1 μB on Sc and 0.3 μB on Hf)", "energy_meV_per_magnetic_atom": 23}, {"order": "spins opposed in 1/3 of the Hf–Hf pairs at 3.19 Å and none at 7.08 Å (0.1 μB on Sc)", "energy_meV_per_magnetic_atom": 23}]}, "structure": {"cell": {"a": 5.163, "c": 24.655}, "sites": [["Sc", "3a", 0, 0, 0], ["Hf", "6c", 0, 0, 0.1437], ["Zn", "3b", 0, 0, 0.5], ["Zn", "6c", 0, 0, 0.3349], ["Zn", "18h", 0.1632, 0.8368, 0.2488]], "relaxed_in": "r²SCAN", "starting_structure": "a calculated one from the Alexandria database"}, "ground_state": {"method": "r²SCAN", "program": "dft", "energy_above_hull_meV_per_atom": 3}, "notes_on_the_results": {"notes": ["By their coarse meshes of k-points, the list's energies can be several meV off.", "The polarisation is averaged over about 0.1 eV, and is negative since it favours the minority spin.", "This is the lowest state found from 12 collinear starts. The list's distances and energies, per Hf, are from rougher runs with fewer k-points, on the structure relaxed from parallel spins. With the two compared states relaxed and with the full k-points, the best other state lies 14.5 meV per Hf higher. The list leaves out further states, from +28 up."]}}